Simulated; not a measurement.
{"material": "amorphous SiO₂/largely crystalline HfO₂ with an oxide layer of Dy, at 10.9×10¹⁴ cations/cm²", "family": "thinner and thicker dipole layers between amorphous silica and largely crystalline hafnia", "design": {"dopant": "Dy", "codopant": null, "share": 50, "cations": 12}, "added_cations_1e14_per_cm2": {"Dy": 10.88}, "method": "Learned potentials made this structure. NEP89 quenched the two films, and PET-MAD relaxed them, and then, with every mass set to 25 u, melted the middle of the stack at 5000 K, held it at 3200 K for 4.5 ps, cooled it to 1400 K in 9 ps and then to 100 K, and relaxed it. r²SCAN in our DFT code at 500 eV (PAW, Γ point, dipole correction) then relaxed it for up to 12 steps, towards 0.12 eV/Å. Atoms tagged 0 stayed where the potentials put them, and those tagged 2 moved as one body. The undoped stacks' and crystalline oxides' values were calculated beforehand in our DFT code, with the same PAW files. A threshold shift is the vacuum step of a blank, which is the same stack with a layer of HfO₂, less this stack's. The learned potential is poor for open 4f shells, so it melted Y in place of Dy, and only the DFT relaxation tells the two apart. There Dy is trivalent, with its 4f electrons held in the core, so their levels are left out of the gap. The blank's layer has as many cations as this one. What HSE06 adds to the blank is taken from a blank with eight. No cell was tested for whether bonds still join the silica to the hafnia.", "check_against_measurements": "At this dose the method failed its check. With La, Al and Y, mean shifts from the blank were 0.37 V off, where predicting no shift gives 0.29, though the three came out in the measured order. From the stack with no layer, which wasn't the check's zero, they were 0.20 V off. The measured values were interpolated or scaled from other doses, and the other elements and quantities are unchecked at this one. Measured with Dy alone, in other stacks: about −0.25 V from a 1 nm cap, of which an unknown share reached the interface (Van Elshocht et al., Journal of Vacuum Science and Technology B 27, 209, 2009).", "limits": "There is no silicon channel, gate metal or fixed charge, and the layer was put at the interface by hand. The potentials have no explicit long-range electrostatics. PET-MAD's energies favour large dipoles more than r²SCAN's do, so it probably exaggerates differences between layers. The slab's free faces can set its gap. The melt's height is fixed by an assumed volume for each oxide, which the added thickness mostly repeats.", "note": "This is one small glass. Its step scatters from glass to glass by 0.6 to 1.2 V, depending on the layer, so only the mean of many is a prediction. A state's shares are as our DFT code divides it among the atoms, and another division would give other shares.", "caution": "Some of these results are doubtful; see the notes after them.", "zero_of_the_shifts": "The blank only adds HfO₂ to HfO₂, which should shift nothing, yet its vacuum step lies 0.41 ± 0.05 V from that of the stack with no layer, for an unknown cause. So the zero of these shifts is unsure by about that much, and those from the blank were mostly more negative than the measured ones.", "threshold_shift_of_all_cells_V": {"mean": -0.648, "standard_error": 0.07, "cells": 127, "mean_from_the_stack_with_no_layer": -0.243}, "r2SCAN": {"vacuum_step_hafnia_less_silica_eV": -2.215, "slab_gap_eV": 3.798, "highest_filled_state_shares": {"Si": 0.01, "O": 0.96, "Hf": 0.0, "Dy": 0.03}, "lowest_empty_state_shares": {"Si": 0.0, "O": 0.39, "Hf": 0.61, "Dy": 0.0}, "threshold_shift_V": -0.012, "largest_force_left_eV_per_angstrom": 0.111, "dopants": {"Dy": {"effective_coordination_number": 5.16, "oxygen_bond_angstrom": 2.265, "share_of_its_oxygens_on_Si": 0.56, "share_of_its_oxygens_on_Hf": 0.32}}, "Si_O_Si_bridges": 39, "oxygens_on_one_Si": 18, "O_O_bonds": 0}, "structure_from_the_learned_potentials": {"cell_angstrom": [10.5, 10.5, 31.0], "elements": "Si O O O O O O Si O Si O O Si O Si Si O O O O O O O Si O Si Si Si O Si O O Si O Si O O O Si Si O O O O O O Si Si O O O O O O Si Si O O O O O Si Si O O O O Si O Si O Si O Hf Hf O Hf Hf Hf O O Hf Hf O O Hf Hf O Hf O O O O O O O Hf O Hf Hf O O O Hf O O O O O O Hf O O Hf O O O Hf O O O Hf O O O Hf O Hf O O O O O O O Hf Hf O Hf Hf O O O O O Dy Dy O O Dy Dy Dy O O O O Dy Dy O O Dy O Dy O Dy O O O O Dy O O O Dy", "tags": "000101010101000101100110101010011100000101101001111000110010110010111110122221212221221211212122211112212211221111111222222112211121212112212111111111111111111111111111111111", "positions_angstrom": [[4.192, 7.309, 6.419], [10.113, 2.678, 7.095], [5.676, 0.878, 5.297], [3.517, 4.93, 12.258], [7.445, 2.252, 6.803], [0.99, 9.516, 12.412], [2.158, 2.069, 6.574], [6.496, 9.181, 11.372], [2.629, 6.923, 6.192], [0.681, 10.12, 10.947], [1.363, 6.406, 8.52], [0.398, 8.549, 14.87], [7.486, 5.762, 8.754], [6.693, 7.176, 8.64], [5.198, 10.013, 6.116], [8.38, 0.284, 9.942], [8.448, 8.192, 6.553], [7.764, 5.552, 10.349], [7.75, 5.105, 15.438], [10.499, 6.681, 6.152], [5.989, 3.708, 5.429], [3.347, 2.851, 10.715], [2.044, 6.621, 10.943], [3.377, 1.341, 7.369], [2.653, 9.875, 14.401], [1.363, 6.176, 6.892], [9.897, 1.879, 14.872], [5.959, 2.256, 6.179], [6.06, 9.467, 12.922], [1.162, 3.162, 7.255], [6.44, 9.789, 7.137], [8.679, 6.186, 12.839], [0.96, 7.231, 9.92], [9.616, 10.494, 10.914], [8.837, 1.728, 7.4], [5.156, 6.067, 6.06], [8.263, 9.516, 8.956], [6.666, 4.734, 7.799], [5.213, 7.354, 9.257], [2.574, 3.582, 17.458], [4.788, 8.552, 5.513], [5.882, 2.199, 15.164], [4.558, 6.131, 10.1], [4.737, 2.256, 7.279], [7.051, 0.171, 10.862], [1.644, 3.34, 8.811], [6.424, 5.077, 6.205], [6.205, 5.615, 15.748], [10.427, 3.407, 14.945], [5.659, 3.256, 12.1], [8.48, 1.874, 13.998], [8.926, 6.031, 8.07], [8.643, 1.626, 9.007], [3.774, 10.405, 6.785], [4.074, 3.367, 12.05], [8.559, 6.683, 11.309], [4.245, 7.67, 8.017], [7.83, 5.786, 5.705], [5.4, 8.646, 10.27], [1.404, 4.589, 6.569], [9.804, 2.136, 20.466], [1.076, 9.765, 14.015], [8.938, 6.659, 6.559], [8.978, 0.225, 6.787], [1.068, 8.899, 9.896], [2.813, 1.052, 8.867], [9.993, 6.916, 10.545], [2.203, 2.15, 9.848], [1.313, 1.137, 10.767], [3.564, 6.34, 11.395], [4.11, 7.46, 12.343], [8.029, 9.513, 7.345], [4.236, 7.994, 18.151], [9.511, 1.559, 25.276], [4.263, 9.393, 24.175], [0.764, 7.954, 25.7], [6.012, 1.558, 25.277], [0.785, 3.493, 20.161], [9.511, 6.809, 25.275], [4.292, 9.642, 22.016], [2.513, 8.276, 23.883], [7.761, 9.396, 24.178], [2.512, 6.806, 25.272], [4.226, 6.971, 21.723], [0.759, 5.513, 25.642], [0.762, 4.142, 24.174], [9.539, 5.973, 21.571], [7.757, 5.515, 25.649], [2.645, 0.433, 21.614], [0.726, 9.973, 21.854], [7.763, 2.708, 25.702], [7.006, 0.479, 17.229], [6.012, 3.028, 23.887], [2.43, 7.226, 19.898], [7.763, 7.957, 25.703], [4.261, 7.954, 25.701], [7.76, 4.145, 24.177], [4.242, 4.405, 22.095], [7.727, 8.351, 20.171], [6.034, 0.532, 21.476], [7.728, 9.648, 21.968], [2.512, 3.026, 23.882], [4.26, 2.705, 25.701], [4.227, 8.439, 20.21], [7.757, 0.266, 25.651], [9.5, 0.306, 23.692], [7.705, 1.682, 21.714], [0.794, 7.062, 21.835], [0.764, 2.704, 25.7], [2.507, 0.302, 23.69], [2.47, 5.937, 21.61], [5.951, 7.13, 19.935], [9.549, 4.655, 20.002], [4.212, 3.137, 20.475], [7.984, 3.298, 18.266], [0.604, 8.788, 18.08], [8.231, 9.149, 15.545], [0.762, 9.392, 24.174], [9.511, 8.28, 23.887], [6.007, 0.305, 23.691], [0.759, 0.263, 25.644], [4.262, 4.143, 24.174], [2.508, 5.551, 23.689], [4.35, 1.633, 21.816], [5.719, 4.55, 20.014], [6.012, 6.806, 25.276], [6.006, 5.554, 23.689], [5.996, 5.827, 21.581], [5.924, 9.704, 19.93], [9.273, 9.95, 19.852], [4.262, 0.263, 25.646], [2.679, 4.636, 20.034], [6.013, 8.279, 23.887], [2.192, 2.109, 20.625], [9.5, 5.555, 23.69], [7.898, 3.204, 20.294], [9.347, 0.46, 21.549], [9.512, 3.03, 23.887], [2.512, 1.556, 25.274], [0.805, 8.512, 20.044], [4.262, 5.512, 25.645], [7.728, 6.935, 21.747], [7.713, 4.42, 21.948], [0.796, 4.449, 21.989], [2.741, 5.182, 17.097], [6.163, 2.452, 17.51], [7.042, 0.224, 14.688], [5.314, 4.969, 14.54], [2.901, 6.844, 15.001], [6.979, 3.581, 13.725], [8.94, 7.174, 14.841], [4.407, 5.807, 18.528], [5.072, 10.022, 15.489], [9.544, 1.506, 16.423], [10.244, 6.152, 16.305], [5.744, 4.918, 17.128], [4.368, 8.287, 14.22], [6.009, 8.972, 17.249], [3.398, 2.726, 13.379], [7.716, 8.083, 11.358], [3.129, 4.742, 14.644], [3.867, 3.064, 18.357], [1.476, 7.367, 16.566], [7.829, 8.37, 18.197], [9.601, 4.099, 16.832], [1.062, 3.421, 18.092], [9.57, 7.402, 20.105], [2.623, 9.78, 20.011], [6.071, 7.231, 15.676], [9.139, 10.03, 17.449], [6.01, 2.049, 19.891], [2.784, 2.844, 16.036], [0.438, 0.748, 14.307], [3.753, 1.251, 14.897]]}, "structure_after_r2SCAN": {"cell_angstrom": [10.5, 10.5, 31.0], "elements": "Si O O O O O O Si O Si O O Si O Si Si O O O O O O O Si O Si Si Si O Si O O Si O Si O O O Si Si O O O O O O Si Si O O O O O O Si Si O O O O O Si Si O O O O Si O Si O Si O Hf Hf O Hf Hf Hf O O Hf Hf O O Hf Hf O Hf O O O O O O O Hf O Hf Hf O O O Hf O O O O O O Hf O O Hf O O O Hf O O O Hf O O O Hf O Hf O O O O O O O Hf Hf O Hf Hf O O O O O Dy Dy O O Dy Dy Dy O O O O Dy Dy O O Dy O Dy O Dy O O O O Dy O O O Dy", "tags": "000101010101000101100110101010011100000101101001111000110010110010111110122221212221221211212122211112212211221111111222222112211121212112212111111111111111111111111111111111", "positions_angstrom": [[4.192, 7.309, 6.419], [10.113, 2.678, 7.095], [5.676, 0.878, 5.297], [3.496, 4.916, 12.183], [7.445, 2.252, 6.803], [1.026, 9.473, 12.333], [2.158, 2.069, 6.574], [6.498, 9.176, 11.336], [2.629, 6.923, 6.192], [0.683, 10.128, 10.897], [1.363, 6.406, 8.52], [0.437, 8.509, 14.778], [7.486, 5.762, 8.754], [6.693, 7.176, 8.64], [5.198, 10.013, 6.116], [8.384, 0.286, 9.934], [8.448, 8.192, 6.553], [7.778, 5.548, 10.343], [7.803, 5.039, 15.334], [10.499, 6.681, 6.152], [5.989, 3.708, 5.429], [3.388, 2.847, 10.638], [2.071, 6.712, 10.932], [3.377, 1.341, 7.369], [2.706, 9.823, 14.32], [1.363, 6.176, 6.892], [9.945, 1.875, 14.693], [5.959, 2.256, 6.179], [6.057, 9.474, 12.878], [1.162, 3.162, 7.255], [6.44, 9.789, 7.137], [8.69, 6.165, 12.804], [0.964, 7.26, 9.893], [9.614, 10.495, 10.918], [8.837, 1.728, 7.4], [5.156, 6.067, 6.06], [8.263, 9.516, 8.956], [6.666, 4.734, 7.799], [5.213, 7.354, 9.257], [2.612, 3.543, 17.285], [4.788, 8.552, 5.513], [5.962, 2.197, 14.989], [4.568, 6.111, 10.07], [4.737, 2.256, 7.279], [7.053, 0.171, 10.85], [1.644, 3.34, 8.811], [6.424, 5.077, 6.205], [6.261, 5.573, 15.606], [10.508, 3.39, 14.759], [5.724, 3.33, 11.935], [8.549, 1.858, 13.803], [8.926, 6.031, 8.07], [8.643, 1.626, 9.007], [3.774, 10.405, 6.785], [4.137, 3.386, 11.939], [8.571, 6.682, 11.282], [4.245, 7.67, 8.017], [7.83, 5.786, 5.705], [5.391, 8.659, 10.246], [1.404, 4.589, 6.569], [9.855, 2.191, 20.298], [1.128, 9.72, 13.929], [8.938, 6.659, 6.559], [8.978, 0.225, 6.787], [1.041, 8.928, 9.816], [2.813, 1.052, 8.867], [10.009, 6.933, 10.542], [2.203, 2.154, 9.832], [1.309, 1.152, 10.757], [3.579, 6.347, 11.358], [4.205, 7.416, 12.313], [8.029, 9.513, 7.345], [4.258, 8.004, 17.94], [9.533, 1.653, 25.059], [4.285, 9.486, 23.958], [0.787, 8.047, 25.483], [6.034, 1.651, 25.06], [0.822, 3.545, 19.958], [9.533, 6.902, 25.058], [4.324, 9.7, 21.794], [2.535, 8.37, 23.666], [7.783, 9.489, 23.961], [2.535, 6.899, 25.055], [4.256, 7.028, 21.487], [0.781, 5.607, 25.425], [0.784, 4.236, 23.957], [9.576, 6.021, 21.353], [7.779, 5.609, 25.432], [2.673, 0.486, 21.399], [0.756, 10.036, 21.664], [7.785, 2.802, 25.485], [7.085, 0.481, 17.086], [6.035, 3.122, 23.67], [2.442, 7.276, 19.687], [7.786, 8.051, 25.486], [4.284, 8.048, 25.484], [7.783, 4.239, 23.96], [4.264, 4.474, 21.882], [7.776, 8.389, 19.97], [6.059, 0.579, 21.235], [7.754, 9.714, 21.754], [2.534, 3.119, 23.664], [4.282, 2.798, 25.484], [4.248, 8.482, 19.98], [7.779, 0.36, 25.434], [9.522, 0.4, 23.474], [7.732, 1.729, 21.491], [0.822, 7.128, 21.638], [0.787, 2.798, 25.483], [2.53, 0.395, 23.473], [2.492, 6.002, 21.39], [5.996, 7.178, 19.719], [9.586, 4.697, 19.783], [4.24, 3.182, 20.281], [8.018, 3.293, 18.081], [0.644, 8.818, 17.892], [8.283, 9.155, 15.397], [0.785, 9.486, 23.957], [9.533, 8.374, 23.67], [6.03, 0.399, 23.474], [0.781, 0.357, 25.427], [4.284, 4.237, 23.957], [2.531, 5.645, 23.472], [4.382, 1.678, 21.608], [5.746, 4.595, 19.809], [6.034, 6.9, 25.059], [6.028, 5.648, 23.472], [6.031, 5.885, 21.357], [5.953, 9.74, 19.689], [9.331, 9.99, 19.65], [4.285, 0.357, 25.429], [2.709, 4.693, 19.813], [6.035, 8.373, 23.67], [2.215, 2.178, 20.468], [9.522, 5.649, 23.473], [7.938, 3.248, 20.093], [9.38, 0.515, 21.336], [9.534, 3.124, 23.67], [2.534, 1.65, 25.057], [0.826, 8.577, 19.839], [4.284, 5.606, 25.428], [7.764, 6.989, 21.542], [7.744, 4.481, 21.737], [0.826, 4.52, 21.779], [2.768, 5.14, 16.932], [6.208, 2.432, 17.329], [7.104, 0.228, 14.531], [5.379, 4.974, 14.371], [2.97, 6.818, 14.909], [7.063, 3.58, 13.551], [8.963, 7.152, 14.771], [4.43, 5.824, 18.332], [5.146, 10.039, 15.398], [9.544, 1.558, 16.246], [10.299, 6.115, 16.181], [5.738, 4.863, 16.955], [4.431, 8.261, 14.178], [6.09, 8.983, 17.107], [3.513, 2.703, 13.266], [7.712, 8.073, 11.345], [3.188, 4.721, 14.519], [3.891, 3.031, 18.19], [1.518, 7.338, 16.433], [7.926, 8.372, 18.012], [9.636, 4.059, 16.646], [1.098, 3.376, 17.906], [9.612, 7.438, 19.9], [2.65, 9.836, 19.799], [6.18, 7.196, 15.578], [9.209, 10.052, 17.246], [6.034, 2.086, 19.692], [2.835, 2.805, 15.87], [0.49, 0.702, 14.221], [3.82, 1.215, 14.755]]}, "notes_on_the_results": {"known_limit": "Where our DFT code holds a lanthanide's 4f shell in the core, it uses pslibrary's PAW files with an added f projector. That projector was set by agreement with VASP, so a repeat in VASP isn't wholly independent. "}, "run_times": ["melt and quench of 2 cells with the learned potential PET-MAD, 64 runs (174 atoms): 2,479 to 5,408 s each on 4 vCPUs (AMD EPYC, Intel Xeon).", "r²SCAN relaxation in our DFT code, 127 runs (174 atoms): 151 to 1,354 s each on 16 vCPUs (AMD EPYC, Intel Xeon).", "HSE06 single point in our DFT code, 4 runs (174 atoms): 646 to 1,273 s each on 16 vCPUs (AMD EPYC, Intel Xeon)."]}